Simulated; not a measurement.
{"film": "amorphous Y₂O₃", "guest": "Ga", "charge": "+3", "method": "Plane-wave PAW DFT in our DFT code, at Γ, in fixed periodic cells with one added atom of the guest. Many starts were proposed by a learned potential, and r²SCAN found every structure here, with a cutoff of 330 eV, coarse grids and a held total spin. Energies are single points at those structures, with a free spin and the program's search for lower electronic states, in r²SCAN, r²SCAN+rVV10 and PBEsol at 570 eV, and in HSE06 and DD-PBE0 at 510 eV. (The cutoffs are smooth, and the program's warnings quote their upper ends, 10% higher.) Another method may prefer another site, spin or path than r²SCAN's. DD-PBE0 is PBE0 with 1/ε∞ of exact exchange, here 0.26. A full shell with a wide gap was tested for a magnetic state only in r²SCAN. There is no spin–orbit coupling, and no thermal or zero-point term. A cell's highest filled and lowest empty Kohn–Sham levels are given where they lie at the guest, shifted for its images, which can put them outside the gap.", "cells": "The film is modelled by 6 periodic cells, with no surface, which were chosen from 12 for a low energy and a wide gap. First the learned potential PET-MAD-S 1.6 quenched them from the melt at a median rate of about 600 K/ps, with springs to keep hot anions from pairing. r²SCAN, in an earlier build of our DFT code, then aged each by keeping whichever of over 100 local disturbances lowered it, and r²SCAN+rVV10 relaxed it to zero stress. This record uses 2 of them.", "check_against_measurements": "This film and charge haven't been checked. In the method's main check, which it missed, singly charged ions' barriers in SiO₂ and As₂Se₃ were about a quarter too low. Six looser comparisons were from 56% too low to 31% too high, and four disputed or doubtful measurements were missed by factors of 2 to 9.", "known_errors": "Cells' barriers scatter by a median 21% of their mean. A missed chain leaves a barrier too high, and a missed site too low. Searched twice as hard from another seed, 11 barriers under 2.8 eV moved by a mean of 7% (37% at worst). Higher ones are usually too high: 11 moved by a mean of 12% (39% at worst), mostly downwards. The RPA, at r²SCAN's structures, differed from 113 full shells' barriers by a mean of 4%, and VASP's r²SCAN from 14 barriers by 1%. In cells four times as large, 9 barriers at charge +1 moved by a mean of 1.4%, and 3 other saddles weren't found again. Real films have rarer and deeper traps, and other defects, than a few small cells do.", "film_alone": {"atoms_in_a_cell": {"O": 63, "Y": 42}, "density_g_per_cm3": 5.17, "r²SCAN_permittivity_at_Γ_as_a_median_of_three_cells": {"static": 17.87, "optical": 3.85}, "gap_at_Γ_eV": {"r²SCAN": 4.31, "r²SCAN+rVV10": 4.23, "PBEsol": 3.71, "HSE06": 5.28, "DD-PBE0": 6.1}}, "definitions": "A cell's barrier is the highest top on the lowest chain of hops found that takes the guest from its lowest site to a site at least 10 Å away, and counts from the lowest site. The search, in r²SCAN, pulled the guest from the low sites in many directions, ran elastic bands between some of them, converged the saddles that mattered, and relaxed to both sides of each. The other methods were run only at the first site and r²SCAN's one or two highest tops, so they can miss their own highest. It's that atom's own barrier, with no field and no other defect. The charge is the whole cell's, and the barrier has no correction for its images. The film's strain energy is that of its atoms as they stand, with the guest taken away, over the untouched film. Its lasting change compares the last site with the first, each emptied and relaxed. Two of the film's atoms count as bonded up to 0.33 Å over their covalent radii's sum, unless both are Si, Ge, B or P and they share two or more N, O or C neighbours. A bond is listed as broken or made only if their distance also changes by over 0.5 Å, and a metal's contacts with metals, Si or Ge aren't listed.", "this_charge's_mean_energy_over_the_stablest_at_mid-gap_eV": {"r²SCAN": 0.0, "HSE06": 0.0}, "mean_barrier_eV": {"r²SCAN": 4.28, "r²SCAN+rVV10": 4.28, "PBEsol": 4.04, "HSE06": 4.35, "DD-PBE0": 4.38}, "methods_spread_percent_of_r²SCAN's": 8, "methods_agree_on_the_cells'_order": true, "rates": {"about": "log₁₀ of the rate a second of such a move, from each method's mean barrier, with an assumed prefactor of 10¹³ a second, no field, and the film and the charge unchanged. An error of 0.2 eV is 1.5 powers of ten at 400 °C.", "100 °C": {"r²SCAN": -44.8, "r²SCAN+rVV10": -44.8, "PBEsol": -41.6, "HSE06": -45.8, "DD-PBE0": -46.2, "r²SCAN's_slowest_and_fastest_cells": [-46.3, -43.4]}, "400 °C": {"r²SCAN": -19.0, "r²SCAN+rVV10": -19.0, "PBEsol": -17.2, "HSE06": -19.6, "DD-PBE0": -19.8, "r²SCAN's_slowest_and_fastest_cells": [-19.9, -18.3]}}, "by_cell": {"cell 1": {"search": "6 paths that a learned potential proposed, 196 pulls and 10 bands met 163 sites and 33 converged saddles, in 12,350 force calls, of which the last 4,919 gained little or nothing.", "barrier_eV": {"r²SCAN": 4.39, "r²SCAN+rVV10": 4.38, "PBEsol": 4.11, "HSE06": 4.43, "DD-PBE0": 4.46}, "r²SCAN": {"lowest_site": {"film's_bonds_changed": {"broken": {"Y–O": 15}, "made": {"Y–O": 16}}, "neighbours_Å": "O 1.85, O 1.85, O 1.85, O 1.89", "guest's_Bader_charge_e": 1.89, "cell's_moment_μB": 0, "film's_strain_energy_eV": 5.57, "atoms_within_3.6_Å_of_the_guest_xyz": "O 1.46 0.00 -1.13; O -1.41 1.14 -0.37; O -1.06 -1.46 0.39; O 0.61 0.90 1.55; Y 2.35 1.85 0.62; Y -2.98 -0.11 1.01; O -1.30 -1.14 -2.71; Y 0.85 -1.47 -2.84; O 2.01 -2.29 1.49; Y 1.68 -0.59 2.90; Y -2.40 0.79 -2.35; O -2.17 1.26 2.55"}, "highest_top": {"distance_from_the_lowest_site_Å": 3.6, "film's_bonds_changed_since_then": {"broken": {"Y–O": 22}, "made": {"Y–O": 22}}, "neighbours_Å": "O 1.82, O 1.90, O 1.91, O 2.13, O 2.45, Y 2.73", "guest's_Bader_charge_e": 1.83, "cell's_moment_μB": 0, "film's_strain_energy_eV": 7.97, "atoms_within_3.6_Å_of_the_guest_xyz": "O 0.00 1.29 1.29; O -0.26 -1.43 1.21; O 0.27 -1.04 -1.58; O -1.04 1.18 -1.44; O 2.44 0.07 0.18; Y 1.83 0.82 -1.85; Y -1.79 -2.35 -0.23; Y -0.80 0.04 2.94; O -3.02 -0.58 0.33; O 1.16 2.81 -1.33; Y 0.31 3.40 0.63; Y 2.61 -1.13 2.17"}, "hops": [{"top_eV": 2.95, "neighbours_at_the_top_Å": "O 1.76, O 1.81, O 1.88, O 2.42", "next_site_eV": 2.24, "neighbours_there_Å": "O 1.81, O 1.85, O 1.86, O 1.90", "guest_moves_Å": 2.2, "film's_largest_move_Å": 1.6, "lesser_sites_passed": 1}, {"top_eV": 4.39, "neighbours_at_the_top_Å": "O 1.82, O 1.90, O 1.91, O 2.13, O 2.45, Y 2.73", "next_site_eV": 2.59, "neighbours_there_Å": "O 1.80, O 1.86, O 1.87, O 1.89, Y 2.68", "guest_moves_Å": 4.2, "film's_largest_move_Å": 1.3, "lesser_sites_passed": 9}, {"top_eV": 4.32, "neighbours_at_the_top_Å": "O 1.81, O 1.85, O 1.90, O 2.13, O 2.47, Y 2.78", "next_site_eV": 2.92, "neighbours_there_Å": "O 1.83, O 1.84, O 1.84, O 1.87", "guest_moves_Å": 3.6, "film's_largest_move_Å": 1.1, "lesser_sites_passed": 3}, {"top_eV": 3.54, "top_is": "the highest point of a pull or a band, as no saddle converged", "neighbours_at_the_top_Å": "O 1.79, O 1.82, O 1.85, O 1.94", "next_site_eV": 3.02, "neighbours_there_Å": "O 1.79, O 1.81, O 1.87, O 1.94", "guest_moves_Å": 0.4, "film's_largest_move_Å": 1.9}, {"top_eV": 3.51, "neighbours_at_the_top_Å": "O 1.75, O 1.77, O 1.81", "next_site_eV": 2.03, "neighbours_there_Å": "O 1.84, O 1.86, O 1.86, O 1.92", "guest_moves_Å": 1.3, "film's_largest_move_Å": 1.3}, {"top_eV": 3.81, "neighbours_at_the_top_Å": "O 1.81, O 1.82, O 1.82, O 2.43", "next_site_eV": 3.14, "neighbours_there_Å": "O 1.81, O 1.85, O 1.86, O 1.94", "guest_moves_Å": 2.1, "film's_largest_move_Å": 1.2, "lesser_sites_passed": 1}], "film's_bonds_changed_at_the_end": {"broken": {"Y–O": 34}, "made": {"Y–O": 34}}, "lasting_change_in_the_film_eV": -0.41}}, "cell 2": {"search": "7 paths that a learned potential proposed, 234 pulls and 13 bands met 171 sites and 27 converged saddles, in 13,502 force calls, of which the last 4,990 gained little or nothing.", "barrier_eV": {"r²SCAN": 4.18, "r²SCAN+rVV10": 4.17, "PBEsol": 3.97, "HSE06": 4.27, "DD-PBE0": 4.3}, "r²SCAN": {"lowest_site": {"film's_bonds_changed": {"broken": {"Y–O": 15}, "made": {"Y–O": 15}}, "neighbours_Å": "O 1.94, O 1.95, O 1.96, O 1.97, O 2.01", "guest's_Bader_charge_e": 1.94, "cell's_moment_μB": 0, "film's_strain_energy_eV": 6.76, "atoms_within_3.6_Å_of_the_guest_xyz": "O -1.44 -0.91 -0.93; O 1.37 1.08 0.86; O -1.28 1.44 0.36; O 0.50 -1.46 1.23; O 1.05 0.07 -1.72; Y 0.07 -2.17 -2.23; Y 2.48 1.78 -0.85; Y -0.04 2.76 1.64; Y 1.94 -0.17 2.58; O -2.38 -1.19 1.97; Y -3.28 0.50 0.67; O 2.12 -2.46 -1.44"}, "highest_top": {"distance_from_the_lowest_site_Å": 3.3, "film's_bonds_changed_since_then": {"broken": {"Y–O": 16}, "made": {"Y–O": 16}}, "neighbours_Å": "O 1.78, O 1.79, O 1.88", "guest's_Bader_charge_e": 1.76, "cell's_moment_μB": 0, "lowest_empty_level": {"over_the_film's_valence_edge_eV": 2.88, "share_on_the_guest": 0.28}, "film's_strain_energy_eV": 6.66, "atoms_within_3.6_Å_of_the_guest_xyz": "O -1.68 0.55 0.23; O 1.19 -0.23 -1.31; O 0.28 -1.42 1.20; O 0.58 2.35 -0.64; Y 2.37 -1.47 0.36; Y -1.37 2.02 -1.48; Y -1.63 -0.48 2.36; O -1.13 -2.43 -1.52; O -1.92 0.16 -2.45; O 0.05 1.03 2.96; Y -0.15 -1.06 -3.19; Y -2.98 -1.22 -1.03; O -2.58 -2.04 1.00; O 3.03 -0.10 1.93"}, "hops": [{"top_eV": 4.18, "neighbours_at_the_top_Å": "O 1.78, O 1.79, O 1.88", "next_site_eV": 3.11, "neighbours_there_Å": "O 1.83, O 1.87, O 1.87, O 1.89", "guest_moves_Å": 3.6, "film's_largest_move_Å": 2.3, "lesser_sites_passed": 7}, {"top_eV": 3.82, "neighbours_at_the_top_Å": "O 1.78, O 1.78, O 1.80", "next_site_eV": 2.79, "neighbours_there_Å": "O 1.90, O 1.94, O 1.97, O 1.97, O 2.09", "guest_moves_Å": 2.9, "film's_largest_move_Å": 1.1, "lesser_sites_passed": 2}, {"top_eV": 3.58, "neighbours_at_the_top_Å": "O 1.83, O 1.84, O 1.90, O 2.03, Y 2.89", "next_site_eV": 1.85, "neighbours_there_Å": "O 1.83, O 1.83, O 1.88, O 1.88", "guest_moves_Å": 3.1, "film's_largest_move_Å": 1.5, "lesser_sites_passed": 3}, {"top_eV": 2.59, "neighbours_at_the_top_Å": "O 1.82, O 1.83, O 1.99, O 2.03", "next_site_eV": 0.88, "neighbours_there_Å": "O 1.91, O 1.93, O 1.93, O 1.98, O 1.98", "guest_moves_Å": 1.8, "film's_largest_move_Å": 1.6, "lesser_sites_passed": 2}, {"top_eV": 1.89, "neighbours_at_the_top_Å": "O 1.81, O 1.81, O 1.82", "next_site_eV": 0.76, "neighbours_there_Å": "O 1.80, O 1.87, O 1.88, O 1.95", "guest_moves_Å": 2.9, "film's_largest_move_Å": 1.6, "lesser_sites_passed": 3}, {"top_eV": 1.97, "top_is": "the highest point of a pull or a band, as no saddle converged", "neighbours_at_the_top_Å": "O 1.75, O 1.81, O 1.85", "next_site_eV": 1.58, "neighbours_there_Å": "O 1.79, O 1.85, O 1.87, O 1.89", "guest_moves_Å": 1.6, "film's_largest_move_Å": 0.7}], "film's_bonds_changed_at_the_end": {"broken": {"Y–O": 16}, "made": {"Y–O": 13}}, "lasting_change_in_the_film_eV": -1.2}}}, "run_times": ["further relaxations at one charge, in r²SCAN at the searches' cutoff, in our DFT code, 2 runs (106 atoms): 2,256 to 2,814 s each on 8 vCPUs (Intel Xeon).", "a stretch of the search for hops, in r²SCAN at the searches' cutoff, in our DFT code, 7 runs (106 atoms): 1,236 to 7,587 s each on 16 vCPUs (AMD EPYC, AMD EPYC 9755, Intel Xeon, Intel Xeon 6975P-C, Intel Xeon Platinum 8488C).", "searches for saddles and their ends with a learned potential, and not DFT, 4 runs (106 atoms): 643 to 737 s each on one shared H100.", "saddles from proposed paths, in r²SCAN at the searches' cutoff, in our DFT code, 2 runs (106 atoms): 7,231 to 10,009 s each on 8 vCPUs (Intel Xeon).", "single points in r²SCAN, with the search for lower states, in our DFT code, 8 runs (105 to 106 atoms): 205 to 611 s each on 8 vCPUs (AMD EPYC 9755).", "single points in r²SCAN, then r²SCAN+rVV10, then PBEsol, with the search for lower states, in our DFT code, 5 runs (106 atoms): 132 to 179 s each on 8 vCPUs (AMD EPYC 9755).", "single points in HSE06, then DD-PBE0, with the search for lower states, in our DFT code, 5 runs (106 atoms): 16 to 18 s each on one H100.", "relaxations of the film with the guest taken out, in r²SCAN at the searches' cutoff, in our DFT code, 2 runs (105 atoms): 332 to 352 s each on 4 vCPUs (AMD EPYC 9755).", "bands that could complete a lower chain, in r²SCAN at the searches' cutoff, in our DFT code (106 atoms): 34 s on one H100."]}